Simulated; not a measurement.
{"formula": "CuHg2AlS4", "space_group": "I-4", "property": "band gap", "method": {"name": "HSE06, without phonons or spin–orbit coupling, but for the values that name the coupling", "program": "dft", "known_error": "In our tests on 80 compounds of Cu or Ag, HSE06 missed the measured gap by 0.35 eV on average, and was usually too narrow."}, "notes": ["The change that spin–orbit coupling makes to the gap is from HSE06 made self-consistent with it."], "structure": {"cell": {"a": 5.647, "c": 10.941}, "sites": [["Cu", "2a", 0, 0, 0], ["Hg", "2b", 0, 0, 0.5], ["Hg", "2c", 0, 0.5, 0.25], ["Al", "2d", 0, 0.5, 0.75], ["S", "8g", 0.2056, 0.2531, 0.8745]], "relaxed_in": "r²SCAN", "starting_structure": "a calculated one from the Alexandria database"}, "values": {"band_gap_eV": 1.34, "gap_type": "direct", "valence_top_at": "Γ", "conduction_bottom_at": "Γ", "least_direct_gap_eV": 1.34, "band_gap_with_spin_orbit_eV": 1.32, "least_direct_gap_with_spin_orbit_eV": 1.32}, "ground_state": {"method": "r²SCAN", "program": "dft", "energy_above_hull_meV_per_atom": 16, "band_gap_eV": 0.5, "band_gap_with_spin_orbit_eV": 0.47, "magnetic_order": "none"}, "run_times": {"this_property": ["HSE06 single point with band energies (8 atoms, 5×5×5 k-mesh, bands at 1 k-point): 37 s on 16 vCPUs (AMD EPYC).", "HSE06 single point (8 atoms, 3×3×3 k-mesh): 11 s on 16 vCPUs (AMD EPYC).", "HSE06+SOC single point (8 atoms, 3×3×3 k-mesh): 43 s on 16 vCPUs (AMD EPYC).", "Together these used 24 vCPU-minutes."]}}